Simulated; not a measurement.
{"formula": "Ca2Au3Al4Si", "space_group": "P-4m2", "property": "plasma frequency and Fermi velocity", "method": {"name": "r²SCAN", "program": "The DFT code and BoltzTraP2 26.3.1", "known_error": "In our tests on 28 metals, its plasma frequencies missed the measured ones by 13% in the median and were mostly too high, most of all in the magnets Fe and FeSn, at 1.7 and 2.6 times the measured."}, "notes": ["BoltzTraP2 interpolated the bands from 1672 irreducible k-points. The sums over the Fermi surface are at 300 K, without spin–orbit coupling. The plasma frequency is Drude's, unscreened. All electrons are taken to have one mean free path λ, which isn't calculated. Correlations that make electrons heavier are left out."], "values": {"plasma_frequency_eV": 5.22, "rms_fermi_velocity_1e5_m_per_s": 7.14, "resistivity_times_mean_free_path_1e-16_ohm_m2": 13.4, "lowest_plasma_frequency_eV": 3.74, "highest_plasma_frequency_eV": 5.82, "resistivity_times_mean_free_path_along_best_axis_1e-16_ohm_m2": 10.9, "resistivity_times_mean_free_path_along_worst_axis_1e-16_ohm_m2": 24.7}, "structure": {"cell": {"a": 4.277, "c": 10.795}, "sites": [["Ca", "2g", 0, 0.5, 0.248], ["Au", "1a", 0, 0, 0], ["Au", "2g", 0, 0.5, 0.6345], ["Al", "1c", 0.5, 0.5, 0.5], ["Al", "1d", 0, 0, 0.5], ["Al", "2g", 0, 0.5, 0.8653], ["Si", "1b", 0.5, 0.5, 0]], "relaxed_in": "r²SCAN", "starting_structure": "a calculated one from the Alexandria database"}, "ground_state": {"method": "r²SCAN", "program": "dft", "energy_above_hull_meV_per_atom": 60, "magnetic_order": "none"}, "notes_on_the_results": {"notes": ["The plasma frequency is 5.82 eV in the ab plane and 3.74 along c, with a root mean square of 5.22. On their own k-mesh, these sums have 0.40 states per eV and atom at the Fermi level.", "The resistivity times λ is 10.9 × 10⁻¹⁶ Ω m² in the ab plane and 24.7 along c, with a harmonic mean of 13.4."]}, "run_times": {"this_property": ["r²SCAN single point with band energies (10 atoms, 256 k-points, bands at 50 k-points): 17 s on 4 vCPUs (AMD EPYC).", "r²SCAN single point with band energies, 9 runs (10 atoms, 256 k-points): from 12 s (bands at 112 k-points) to 24 s (bands at 836 k-points) on 16 vCPUs (AMD EPYC), summing to 2.7 min.", "BoltzTraP2, band interpolation and Boltzmann transport, 5 runs (10 atoms, 6 bands): from 5 s (50 irreducible k-points) to 21 s (1,672 irreducible k-points) on 4 vCPUs (Intel Xeon), summing to 50 s.", "Together these used 47 vCPU-minutes."]}}